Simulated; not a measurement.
{"formula": "Ba2MgAu2", "space_group": "Ibam", "property": "orbital make-up of the electronic states", "method": {"name": "r²SCAN, with Löwdin's projections of the states", "program": "our DFT code", "known_error": "In our tests on 61 crystals, our DFT code and VASP agreed within 0.05 eV on a centre and 1 point on a share nine times in ten, but another choice of orbitals often changes a share by 10 to 60% of itself, and typically moves a centre by 0.1 eV, or by 0.3 for an early metal's d and 0.7 for a metal's p."}, "notes": ["Our DFT code projects the states on free atoms' orbitals, made orthogonal by Löwdin's method, and our own script averages over energy, so counts and shares are approximate.", "A shell's centre is the mean energy of the middle 80% of its filled states, over all its element's atoms, and its marks are the means around their 10% and 90% points. Its count includes its share of the bonds, so a formally empty shell has one too.", "Energies are from the Fermi level, and states are counted down to −12 eV, or −17 for Ba 5p. A shell may have gaps between its marks, so its centre is a mean and needn't be a level. Weight in a distant band can pull a mark far out, and the centre too.", "Densities of states are of both spins, and are converged to about 5%, except beside narrow peaks and in dips. Those at the Fermi level are averaged over about 0.1 eV, so beside a steep edge they take in its tail.", "The empty d shell of Ba is projected on for the shares, and not for the counts.", "The d shell of Ba is wide enough to take in part of the neighbours' states, so its weight at the Fermi level can be too high.", "These states are calculated without spin–orbit coupling, which would split Au 5d and Ba 5p."], "caution": "Some of these results are doubtful; see the notes after them.", "structure": {"cell": {"a": 8.153, "b": 12.539, "c": 6.553}, "sites": [["Ba", "8j", 0.1518, 0.3512, 0], ["Mg", "4a", 0, 0, 0.25], ["Au", "8j", 0.2307, 0.099, 0]], "relaxed_in": "r²SCAN", "starting_structure": "a calculated one from the Alexandria database"}, "values": {"filled_shells": {"Ba 5p": {"electrons_per_atom": 6.0, "centre_eV": -14.35, "lower_mark_eV": -14.6, "upper_mark_eV": -14.2}, "Au 5d": {"electrons_per_atom": 9.9, "centre_eV": -4.8, "lower_mark_eV": -5.1, "upper_mark_eV": -4.5}}, "states_at_the_fermi_level_per_eV_per_atom": 0.51, "mean_states_per_eV_per_atom_in_ranges_from_the_fermi_level": {"−1.5 to 0 eV": 0.46, "−0.3 to 0 eV": 0.39, "0 to 0.3 eV": 0.78, "0 to 1.5 eV": 0.85}, "shares_at_the_fermi_level_percent": {"Ba 5d": 57, "Au 5d": 2, "the rest": 41}, "states_at_the_fermi_level_per_eV_per_atom_of_its_element": {"Ba 5d": 0.72, "Au 5d": 0.027}}, "ground_state": {"method": "r²SCAN", "program": "our DFT code", "energy_above_hull_meV_per_atom": 30, "magnetic_order": "none"}, "notes_on_the_results": {"notes": ["Within 1.5 eV of the Fermi level the density of states, per eV and atom and averaged over about 0.1 eV, is highest (1.03) at +0.65 eV. Within 1.5 eV of the Fermi level it is lowest (0.35) at −1.00 eV.", "The rest of the states lies in shells that aren't named, such as most elements' outer s, or in no orbital, as between the atoms. At the Fermi level it is so large that the named shells are a poor description. Most metals' empty p shells aren't projected on, so their neighbours' counts and shares take in part of that weight."]}, "run_times": {"this_property": ["Our DFT code, r²SCAN single point with density of states, 2 runs (10 atoms, 6×6×6 k-mesh, 12×12×12 k-mesh for the density of states): 44 to 48 s each on 16 vCPUs (AMD EPYC).", "Of these, the runs added for the analysis of the shells (methods run: r²SCAN) used 13 vCPU-minutes.", "Of these, the runs added for the analysis of the Fermi level (methods run: r²SCAN) used 12 vCPU-minutes.", "A calculation may also rest on runs that weren't added for it."]}}